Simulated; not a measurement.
{"formula": "CaRhGe3", "space_group": "I4mm", "property": "relaxed structure and formation energy", "method": {"name": "r²SCAN", "program": "dft", "known_error": "On alloys and other crystals with few anions or none in our tests, it missed measured formation enthalpies by 0.05 eV per atom and volumes by 1.5% on average. Its competing phases and elements may have used any of our builds. Put on one zero, their energies agreed within 0.13 meV per atom in nine of ten, but about one magnetic run in fifty ended in another state."}, "notes": ["A learned potential took the relaxation's first steps, and DFT finished it. No distortion of lower symmetry was looked for, except any that an order of spins or orbitals brings, so the crystal may be unstable against one.", "The hull is built from a list of measured and predicted phases of these elements, in the same method. Most of those were relaxed by a learned potential and then loosely by DFT, which in a few left the potential's cell as it was.", "In our tests the cohesive energies of 22 transition metals missed by 0.4 eV per atom on average, and a compound carries its elements' errors in proportion.", "The states at the Fermi level are averaged over about 0.1 eV.", "A label such as Ge1 counts that element's sites, in the structure's order.", "The formation energy is relative to fcc Ca, fcc Rh and diamond Ge.", "Our list of phases has no other structure of this formula, so none was compared."], "values": {"formation_energy_eV_per_atom": -0.565, "energy_above_hull_meV_per_atom": 37, "cohesive_energy_eV_per_atom": 4.4, "band_gap_eV": 0.0, "states_at_fermi_level_per_eV_per_atom": 0.33, "unenhanced_sommerfeld_coefficient_mJ_per_K2_per_mol_of_atoms": 0.77, "density_g_per_cm3": 6.21, "volume_Å3_per_atom": 19.28, "magnetic_order": "none", "dimensions_of_bonding": 3, "is_polar": true, "nearest_neighbours_Å": {"Rh–Ge": 2.38, "Ca–Ge": 3.22}, "neighbours": {"Ca": "12 Ge (4 at 3.22, 4 at 3.30 and 4 at 3.37 Å) and 5 Rh (4 at 3.44 and 1 at 3.53 Å)", "Rh": "5 Ge (1 at 2.38 and 4 at 2.44 Å) and 5 Ca (4 at 3.44 and 1 at 3.53 Å)", "Ge1": "1 Rh at 2.38 Å, 4 Ge at 2.70 Å and 4 Ca at 3.22 Å", "Ge2": "2 Rh at 2.44 Å (128° apart), 2 Ge at 2.70 Å and 4 Ca (2 at 3.30 and 2 at 3.37 Å) [4 more Ge at 3.10 Å]"}, "lowest_mixture_of_other_formulas": [{"formula": "CaRh2Ge2", "space_group": "I4/mmm", "share_of_atoms": 0.5, "formation_energy_eV_per_atom": -0.867, "structure_is_from": "the Materials Project"}, {"formula": "CaGe2", "space_group": "R-3m", "share_of_atoms": 0.3, "formation_energy_eV_per_atom": -0.56, "structure_is_from": "the Materials Project"}, {"formula": "Ge", "share_of_atoms": 0.2}], "energy_above_that_mixture_meV_per_atom": 37}, "structure": {"cell": {"a": 4.38, "c": 10.051}, "sites": [["Ca", "2a", 0, 0, 0], ["Rh", "2a", 0, 0, 0.3514], ["Ge", "2a", 0, 0, 0.5878], ["Ge", "4b", 0, 0.5, 0.2451]], "relaxed_in": "r²SCAN", "before_relaxation": {"source": "a guess, made by putting other elements into another crystal's structure, and relaxing or resizing it with learned potentials", "space_group": "I4mm", "cell": {"a": 4.383, "c": 10.064}, "sites": [["Ca", "2a", 0, 0, 0], ["Rh", "2a", 0, 0, 0.3465], ["Ge", "2a", 0, 0, 0.5825], ["Ge", "4b", 0, 0.5, 0.2415]]}}, "notes_on_the_results": {"notes": ["The relaxed crystal is itself among the listed phases, one built by analogy with a form of BaRhGe₃.", "No lower state came from starting with parallel or opposed spins."]}, "run_times": {"relaxation_and_ground_state": ["The learned potential PET-MAD, first guess at the structure, which DFT may not use (5 atoms): 12 s on 4 vCPUs (AMD EPYC).", "r²SCAN single point, 10 runs: from 6 s (5 atoms, 400 k-points, light settings) to 22 s (10 atoms, 216 k-points, spin-polarised, light settings) on 4 vCPUs (AMD EPYC), summing to 1.8 min.", "r²SCAN single point (10 atoms, 256 k-points, spin-polarised, light settings): 11 s on 16 vCPUs (AMD EPYC).", "r²SCAN relaxation (5 atoms, 400 k-points, 5 steps): 15 s on 4 vCPUs (AMD EPYC).", "r²SCAN single point with band energies (5 atoms, 512 k-points, bands at 199 k-points): 21 s on 4 vCPUs (AMD EPYC).", "Together these used 13 vCPU-minutes."]}}